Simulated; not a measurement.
{"formula": "Cu(C4H4N2)(SCN)", "space_group": "P2_1", "property": "point defect", "of": {"defect": "O on N's site", "site": ["N", "2a", 0.2443, 0.1789, 0.097]}, "method": {"name": "r²SCAN+rVV10 supercell at one k-point, searched from several starting structures in PBEsol, corrected for its size, and set against HSE06's band edges", "program": "VASP 6.6.1, with our DFT code for the band edges and the permittivity, and pydefect 0.10.1 for the correction"}, "notes": ["Only the nearest neighbours are listed, so longer bonds may be left out.", "The remaining notes are on the crystal's structure and ground state.", "r²SCAN+rVV10 puts Cu's and Ag's filled d levels too high, so such a compound's gap is typically 0.6 to 1.1 eV too narrow, and can close."], "caution": "Some of these results are doubtful; see the notes after them.", "structure": {"cell": {"a": 3.695, "b": 10.457, "c": 8.198, "beta": 98.17}, "sites": [["Cu", "2a", 0.2016, 0, 0.0967], ["C", "2a", 0.1078, 0.8489, 0.5483], ["C", "2a", 0.194, 0.7192, 0.5462], ["C", "2a", 0.2881, 0.2895, 0.0848], ["C", "2a", 0.3052, 0.6728, 0.404], ["C", "2a", 0.3201, 0.7581, 0.2753], ["N", "2a", 0.1264, 0.928, 0.4229], ["N", "2a", 0.2335, 0.8818, 0.2854], ["N", "2a", 0.2443, 0.1789, 0.097], ["H", "2a", 0.019, 0.893, 0.6557], ["H", "2a", 0.1707, 0.6583, 0.6508], ["H", "2a", 0.3812, 0.5738, 0.3914], ["H", "2a", 0.403, 0.7285, 0.1595], ["S", "2a", 0.3452, 0.4447, 0.0697]], "relaxed_in": "r²SCAN+rVV10", "starting_structure": "a measured one from the Crystallography Open Database"}, "values": {"stable_charges": null, "transition_levels": null, "formation_energy_with_fermi_level_at_valence_band_top_eV": null, "formation_energy_with_fermi_level_in_mid_gap_eV": null}, "ground_state": {"method": "r²SCAN+rVV10", "program": "our DFT code", "energy_above_hull_meV_per_atom": 309, "magnetic_order": "none"}, "notes_on_the_results": {"notes": ["Charges from +1 to −1 were calculated, in a supercell of 84 atoms whose images lie 9.5 Å apart. There, at one mean-value k-point, away from Γ, VASP relaxed twelve defect structures with PBEsol, and then, with r²SCAN+rVV10, the best at each charge that the defect held. A relaxation stops, often at its first step in the second functional, once it is predicted to gain under 4 meV more in the first or 8 meV in the second, and that gain is counted. One that runs out of steps may have up to 50 meV left. The size correction (after Kumagai and Oba) uses a static permittivity of 4.2 to 5.2 by axis. Of three sites it is on the one that is lowest at a charge of +1, by 1.16 and 1.74 eV in PBEsol. Its other charges were started only there, and on another site its levels may differ.", "The band edges are HSE06's, by our DFT code, 2.5 eV apart. Aligned by the mean electrostatic potential, HSE06's valence-band top lies 0.59 eV below r²SCAN+rVV10's, and its conduction-band bottom 0.42 eV above r²SCAN+rVV10's, whose gap is 1.49 eV with the supercell's settings. Unless it is said below, a deep level stays put while those edges move, so its depth changes by that edge's shift.", "The defect's levels aren't settled, since at a charge of −1 the whole cell rearranged. Started from the same rearrangement, the perfect supercell gains nothing that matters in PBEsol, so the rearrangement is the defect's own, and reaches too far for this cell.", "The study goes on without counting those runs of the defect, so none of the numbers below is settled. As the Fermi level rises through the gap, the defect's charge goes from +1 to 0, then −1. (+1/0) lies 1.04 eV above the valence-band top and 1.46 eV below the conduction-band bottom. (0/−1) lies 1.96 eV above the valence-band top and 0.55 eV below the conduction-band bottom. A missing state could only deepen the donor level.", "At a charge of +1, it has 1 C at 1.18 Å, where N had 1 C at 1.17 Å. At a charge of 0, with one unpaired electron and 66% of the atoms' spin on one C and one O, it has 1 C at 1.23 Å, where N had 1 C at 1.17 Å, and lies 0.3 Å off the site. At a charge of −1, it has 1 C at 1.24 Å, where N had 1 C at 1.17 Å, and lies 0.5 Å off the site, and one C atom has moved 0.7 Å off its site.", "Formation energy, not settled: 2.07 eV with the Fermi level in mid-gap (1.02 eV at the valence-band top and 1.52 eV at the conduction-band bottom), with chemical potentials, counted from the elements at 0 K, of −2.56 eV for O and −0.13 eV for N, in equilibrium with elemental C, solid NH₃ from the Materials Project, solid C₃H₆N₆ and solid NH₄CH₂O₂N from the Materials Project. By these energies the crystal can't form from H₂ and N₂ at 1000 K and 1 bar (−0.71 eV for H and −1.03 eV for N), so, of the growths that its competing phases allow, the one that needs the least of those gases is taken, whether or not it is the best. These energies put the crystal 309 meV per atom above its competing phases of other formulas, so it is taken as level with them, which narrows the chemical potentials' range or fixes them.", "At a charge of +1 the defect can capture an electron from the conduction-band bottom, which frees 1.46 eV. Its luminescence isn't settled, since with the atoms held the charge of 0 didn't stay on the defect, so these numbers are only for information. The atoms then move, by 5.1 amu^½ Å in mass-weighted distance, and give 0.75 eV to phonons, so the emission peaks at 0.71 eV. Of that relaxation, 0.06 eV is the correction for the cell's size, mostly for the ions' polarisation beyond it. The motion and its forces are only those within the cell. By the forces that set off that motion, the phonons' mean energy is 45 meV, and so the Huang–Rhys factor is 17. That makes the band 0.43 eV wide at half its height in the cold, and 0.52 eV at 300 K. The two states' parabolas cross 0.17 eV up, which is the classical barrier to capture without light. Any error in HSE06's gap passes into these energies.", "At a charge of −1 at least one starting structure didn't settle, or rearranged the whole cell, and is left out.", "These further numbers aren't settled. Another state at a charge of −1 isn't counted, since the whole cell rearranged. If it is counted, then by r²SCAN+rVV10's own states, at +1, 0 and −1, (0/−1) lies 1.09 eV above the valence-band top. The formation energy in mid-gap is then 1.91 eV, under the conditions of growth that favour the defect most.", "The remaining notes are on the crystal's structure and ground state.", "Its volume ends 7% smaller than in the measured structure from which it began. The calculation leaves out thermal and zero-point expansion."], "on_the_method": {"known_error": "Twenty donors' levels were 0.15 eV from measured ones on average, but the seven deeper than 0.1 eV were 0.4 off and the worst 1.4; formation energies were 0.5 eV off for Schottky and Frenkel pairs, nearly all in halides, and a like calculation of neutral oxygen vacancies was 0.8 eV off."}}, "run_times": {"this_property": ["Our DFT code, r²SCAN single point (28 atoms, 36 k-points): 20 s on 4 vCPUs (AMD EPYC).", "Our DFT code, r²SCAN single point (28 atoms, 120 k-points): 16 s on 16 vCPUs (AMD EPYC).", "Our DFT code, r²SCAN single point with band energies, 2 runs (28 atoms, 36 k-points): 10 s (bands at 24 k-points) and 17 s (bands at 98 k-points) on 16 vCPUs (AMD EPYC).", "Our DFT code, r²SCAN single point with band energies (28 atoms, 36 k-points, bands at 10 k-points): 22 s on 4 vCPUs (AMD EPYC).", "Our DFT code, HSE06 single point with band energies (28 atoms, 56 k-points, bands at 3 k-points): 4.8 min on 16 vCPUs (AMD EPYC).", "Our DFT code, r²SCAN single point with band energies (28 atoms, 72 k-points, bands at 4 k-points): 9 s on 16 vCPUs (AMD EPYC).", "Our DFT code, r²SCAN DFPT Γ-point phonons, permittivity and Born charges with their ground state (28 atoms, 72 k-points, further k-points of its own for the field's response): 1.8 min on 16 vCPUs (AMD EPYC).", "pydefect, finite-size charge corrections, 14 runs: 2 to 3 s each on 4 vCPUs (AMD EPYC), summing to 40 s.", "Its runs, timed or not, include those on the perfect crystal, and any on an element, but not those behind its hull of competing phases."]}}